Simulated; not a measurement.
{"film": "amorphous In–Ga–Zn oxide (In:Ga:Zn = 5:1:6)", "defect": "an added H₂ molecule", "series": "H₂ molecules in amorphous In–Ga–Zn oxide (In:Ga:Zn = 5:1:6), from site to site", "method": "Plane-wave PAW DFT in our DFT code, at the one k-point (¼, ¼, ¼) and at the film's own fixed lattice. r²SCAN found the structures, with the middle of a smooth cutoff at 330 eV in the searches and then at 540 eV. HSE06, DD-PBE0 and HISS are single points at those structures, at 510 eV. DD-PBE0 has 1/ε∞ = 0.256 of exact exchange, by the film's calculated ε∞, and HISS is a double range-separated hybrid. An even number of electrons was relaxed without spin, and then tested for a lower magnetic state in r²SCAN, but in the hybrids only at saddles with a narrow gap. \"HSE06, relaxed\" is no single point, but has each structure converged again in HSE06. At each charge DFT relaxed starting structures about the site, and for a full shell that stayed there a learned potential proposed more. The lowest form at the site was taken, which needn't be the lowest in the cell. Where hops were searched, it then settled, step by step, into any lower minimum that it reaches with its electrons kept, either over less than 0.2 eV or, if that minimum is no hop away, by a way no higher than its lowest hop. Values are for the settled form unless they say otherwise. Only intact H₂ was searched, and a split pair may lie lower. Its turning is treated as a harmonic vibration, which is crude in a wide void. A formation energy has the Fermi level at the conduction edge, counts O from ½O₂ and H from ½H₂ at rest, and has Kumagai and Oba's correction for a charge's images. A level (q/q′) is the Fermi level at which those charges tie. Levels are counted from the same method's conduction edge in the perfect cell, with its atoms at rest, so a negative one is in the gap and a positive one in the band. That edge is at Γ, from a 2×2×2 mesh. Electrons that spread over more than a quarter of the atoms are the band's, and give no value. Atoms' shares and charges, lengths and harmonic wavenumbers are r²SCAN's. A free energy adds the ideal gas and three modes for each atom that comes or goes, and no other change in the film's vibrations or edges. To see whether the glass itself had relaxed, each full shell's form was undone, with any missing O put back in the best of up to 25 holes. A form one hop away wasn't, and may include such a gain. It's the end of one of the lowest few hops, and others may end lower. In, Ga and Zn count as bonded to O within 2.65, 2.35 and 2.5 Å, and to H within 2.45, 2.2 and 2.25. A bond to O is broken or made if it passes that by 0.15 Å on both sides. Coordinates are in Å from the O, the vacant site, the H or the middle of two H.", "film's_making": "The film is modelled by 7 cubic, periodic and stoichiometric cells of 162 atoms, with no surface and no hydrogen of their own. A learned potential cooled each from a melt, at 10 K/ps from 1,900 to 700 K, at no pressure. 1 more of this film's cells was dropped for beginning to crystallise. r²SCAN relaxed the cells to zero pressure, though a cube keeps a shear stress of about 1 GPa, and aged them: it put a vacancy (neutral, and +2) or a proton at each O, or a hydride beside each metal atom, relaxed, undid that and relaxed again, and kept any form that was over 0.04 eV lower with no O–O or metal–metal bond. A wider search can still find lower ones. A sputtered or ALD film isn't made so, and its structure may differ.", "known_errors": "At 34 sites r²SCAN's search was repeated with twice the effort and another seed. Of their 60 forms, 49 kept their energy within 0.05 eV. Seven came out lower, by up to 0.4 eV (about 30% of r²SCAN's gap), and four higher, by up to 0.75. Forms in five compositions were relaxed again in cells eight times as large, in r²SCAN at the lower cutoff and with no new search. Some bare vacancies then gave their electrons to the band, and fell by 0.4 to 1.5 eV (30% of r²SCAN's gap or more), so the small cell can hold forms that a film wouldn't. They were all three neutral ones whose filled level lay within 0.3 eV of the conduction edge, three of 13 from there to 0.7, and seven of nine at +1 within 0.6, but none of 13 deeper forms. With electrons kept at the defect, 39 levels moved by 0.05 eV (root mean square; 4% of that gap), and 81 formation energies by 0.06, but 20 others, in which more than five atoms move over 0.5 Å, by 0.18 (15%). At the same structures, 16 r²SCAN levels differed in VASP by 0.04 eV, and 40 formation energies by 0.07 (root mean squares; 3 and 5% of the gap). From each method's conduction edge, 29 levels lay on average 0.57 eV higher in r²SCAN than in the RPA with G₀W₀'s edge, and 0.40 higher in HSE06 (19 and 14% of G₀W₀'s gap). DD-PBE0's and HISS's differed from the RPA's by 2 and 5% of it (root mean squares), though their gaps are 17% wider.", "lab_check": "We found no measured energy of H₂ in such a film, so that is unchecked. In crystalline ZnO, r²SCAN's harmonic H–H stretch was 1.4% under the one that measured lines imply.", "cell": {"atoms": "In30 Ga6 Zn36 O90", "side_Å": 12.76, "film's_density_g/cm³": 6.14}, "site": "cell 2, site 90, an O that was chosen beside its cell's widest void", "cell's_gap_eV": {"r²SCAN": 1.1, "HSE06": 2.17, "DD-PBE0": 2.92, "HISS": 3.07, "HSE06, relaxed": 2.24}, "charges": [{"charge": "0", "starting_structures": "33, of which 4 went to another place or bonding", "hydrogen_is": "H₂", "hydrogen": [{"nearest_O_Å": 2.269, "other_H_Å": 0.754, "Bader_charge_e": 0.0}, {"nearest_O_Å": 2.44, "other_H_Å": 0.754, "Bader_charge_e": -0.02}], "from_the_chosen_site_Å": 2.38, "film's_change": {"furthest_move": "O by 0.21 Å"}, "atoms_within_3.5_Å_xyz": "H 0.22 -0.01 0.30; H -0.22 0.01 -0.30; O 2.37 0.23 1.01; Zn 0.84 2.47 0.08; O -0.37 -1.36 -2.32; Ga 0.90 -2.23 -1.35; In -2.19 -0.96 1.45; O -2.73 -0.13 -0.59; O -2.10 1.21 1.55; Zn 2.71 0.51 -0.93; Ga -2.44 1.68 -0.22; O -1.02 2.68 -0.82; O 1.16 -2.75 0.39; O -0.70 -1.13 2.89; O 2.43 -1.26 -1.73; O 1.98 2.18 -1.46; O -1.95 -2.64 0.25", "H's_wavenumbers_cm⁻¹": [4195, 621, 592, 438, 366, 267], "formation_energy_eV": {"r²SCAN": 0.07, "HSE06": 0.18, "DD-PBE0": 0.17, "HISS": 0.11, "HSE06, relaxed": 0.18}, "to_add_for_a_free_energy_eV": {"for its H, against 0.05 bar of H₂": {"100 °C": 0.6, "250 °C": 0.81, "400 °C": 1.02}}}], "note_on_the_runs": "A run of rough relaxations has up to four, with the time of all and the steps of the longest.", "run_times": ["rough r²SCAN relaxations of a search, in our DFT code, 11 runs (162 to 164 atoms): 50 to 453 s each on 8 vCPUs (AMD EPYC).", "relaxations with a learned potential, and not DFT (164 atoms): 6 s on one shared H100.", "r²SCAN relaxation and single point, in our DFT code, 2 runs (162 to 164 atoms): 164 to 248 s each on 8 vCPUs (AMD EPYC).", "single points in HSE06, DD-PBE0, HISS, with the search for lower states, in our DFT code, 2 runs (162 to 164 atoms): 37 to 48 s each on one H200.", "HSE06 relaxation and single point, in our DFT code, 2 runs (162 to 164 atoms): 20 to 25 s each on one H200.", "r²SCAN force constants by finite differences, in our DFT code (164 atoms): 362 s on 8 vCPUs (AMD EPYC).", "the molecule H₂ in each method, in our DFT code (2 atoms): 73 s on one H200.", "single points in r²SCAN, HSE06, DD-PBE0, HISS, with the search for lower states, in our DFT code (162 atoms): 124 s on one H200.", "single points in HSE06, with the search for lower states, in our DFT code (162 atoms): 35 s on one H200."]}